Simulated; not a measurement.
{"formula": "Ti4AgBi", "space_group": "Cmmm", "property": "magnetic moments under pressure", "method": {"name": "r²SCAN, from cells of slightly less and more volume with the shape and atoms relaxed, at 0 K", "program": "dft", "known_error": "In our tests of r²SCAN on three strongly magnetic metals, the net moment's fall with pressure was within 12% of the measured one in two of them, but three times too small in YFe₂, and in 29 crystals whose d ln m/d ln V was 1 or more, another meta-GGA found no magnetic order in half, and typically differed by a factor of two in the rest."}, "notes": ["The values leave out spin–orbit coupling.", "The remaining notes are on the crystal's structure and ground state.", "r²SCAN can give a metal moments that are too large, or that the real one lacks, and can choose the wrong order."], "caution": "The crystal's structure or ground state is in some doubt; see the notes after the results.", "values": {"log_moment_slope_with_log_volume": 1.94, "hydrostatic_bulk_modulus_GPa": 103}, "structure": {"cell": {"a": 4.8, "b": 9.945, "c": 4.653}, "sites": [["Ti", "4i", 0, 0.3252, 0], ["Ti", "4j", 0, 0.1743, 0.5], ["Ag", "2a", 0, 0, 0], ["Bi", "2c", 0.5, 0, 0.5]], "relaxed_in": "r²SCAN", "starting_structure": "a calculated one from the Alexandria database"}, "ground_state": {"method": "r²SCAN", "program": "dft", "energy_above_hull_meV_per_atom": 59, "magnetic_order": "antiferromagnetic"}, "notes_on_the_results": {"notes": ["With 2% less and more volume (steps of 0.02 in ln V), and the shape and atoms relaxed, in the same magnetic order, the pressure changes by +2.16 and −1.97 GPa, which is a bulk modulus of 103 GPa. Each 1% of volume changes a by 0.33%, b by 0.47% and c by 0.19%.", "The integral of the spin density's size, which is 0.65 μB per atom, changes by −3.95% when squeezed and by +3.80% when stretched, so d ln m/d ln V is 1.94.", "The remaining notes are on the crystal's structure and ground state.", "Against the structure on which the magnetic orders were first compared, the lowest one's relaxation strains the crystal by up to 3.1%."]}, "run_times": {"this_property": ["r²SCAN relaxation in a fixed cell, 8 runs (12 atoms, 432 k-points, spin-polarised): from 14 s (1 step) to 40 s (3 steps) on 16 vCPUs, summing to 3.7 min."]}}